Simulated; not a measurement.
{"formula": "Ti2CoIr2AuAl2", "space_group": "P-4m2", "property": "electric field gradients and quadrupole couplings", "method": {"name": "r²SCAN", "program": "dft", "known_error": "These runs use the DFT code's usual PAW data, as the ground state did."}, "notes": ["The gradients are for atoms at rest. Vzz is the tensor's principal value of largest size. A coupling is the size of eQVzz/h, for the isotope's tabulated quadrupole moment Q (Stone, IAEA, INDC(NDS)-0833, 2021). A site's number counts its element's sites in the structure's order.", "Spin–orbit coupling is left out, which can move the gradients at and beside Ir and Au. In our tests it moved some heavy elements' by next to nothing, and Bi's in Bi₂Se₃ by over half.", "The gradients are those of the magnetic state, whose order, uneven filling of the orbitals or slight distortion can give a site a gradient or an asymmetry that the structure's symmetry forbids. Where it makes a site's atoms differ, the largest is given. An NQR line leaves out the hyperfine field of that order, which would split it.", "The remaining notes are on the crystal's structure and ground state.", "r²SCAN puts the magnetic metals Cr, Fe and Co too low in energy beside many of their compounds, so one that has been made can seem unstable, most of all where that element is among its competing phases.", "r²SCAN can give a metal moments that are too large, or that the real one lacks, and can choose the wrong order."], "caution": "The crystal's structure or ground state is in some doubt; see the notes after the results.", "values": {"sites": {"Ti": {"Vzz_1e21_V_per_m2": -0.55, "asymmetry": 0.2, "isotope": "49Ti", "quadrupole_coupling_size_MHz": 3.27, "highest_NQR_line_MHz": 0.699}, "Co": {"Vzz_1e21_V_per_m2": 1.0, "asymmetry": 0.0, "isotope": "59Co", "quadrupole_coupling_size_MHz": 10.2, "highest_NQR_line_MHz": 2.18}, "Ir1": {"Vzz_1e21_V_per_m2": 12.3, "asymmetry": 0.0, "isotope": "191Ir", "quadrupole_coupling_size_MHz": 243, "highest_NQR_line_MHz": 122}, "Ir2": {"Vzz_1e21_V_per_m2": -12.8, "asymmetry": 0.0, "isotope": "191Ir", "quadrupole_coupling_size_MHz": 253, "highest_NQR_line_MHz": 126}, "Au": {"Vzz_1e21_V_per_m2": 4.77, "asymmetry": 0.0, "Vzz_axis": "along c", "isotope": "197Au", "quadrupole_coupling_size_MHz": 63.1, "highest_NQR_line_MHz": 31.6}, "Al": {"Vzz_1e21_V_per_m2": 0.26, "asymmetry": 0.55, "isotope": "27Al", "quadrupole_coupling_size_MHz": 0.938, "highest_NQR_line_MHz": 0.267}}}, "structure": {"cell": {"a": 4.281, "c": 6.304}, "sites": [["Ti", "2g", 0, 0.5, 0.2354], ["Co", "1a", 0, 0, 0], ["Ir", "1b", 0.5, 0.5, 0], ["Ir", "1d", 0, 0, 0.5], ["Au", "1c", 0.5, 0.5, 0.5], ["Al", "2g", 0, 0.5, 0.7607]], "relaxed_in": "r²SCAN", "starting_structure": "a calculated one from the Open Quantum Materials Database"}, "ground_state": {"method": "r²SCAN", "program": "dft", "energy_above_hull_meV_per_atom": 89, "magnetic_order": "ferromagnetic", "kind_of_order_is_decided_in_this_method": false}, "notes_on_the_results": {"notes": ["By Löwdin's projections in the DFT code, Au's d orbitals hold 9.56 electrons, and dxy + dx²−y² − (dxz + dyz)/2 − dz² is −0.01, with z along the axis of Vzz. These counts move charge from anions to cations, so they compare only between sites with like neighbours, and to about 0.03 electron. A positive imbalance makes Vzz more positive, but uneven p orbitals, which aren't counted, often outweigh it.", "The gradient at Au is less sure than the known error says. Those of linear gold(I) were 11 to 38% too small, and those of square-planar gold(III) up to 1.9 mm/s off, most of all where the measured one is near zero.", "The gradient at Ir1 and Ir2 is less sure than the known error says.", "At Ti, Co, Ir1, Ir2 and Al, a coarser mesh of k-points may change the gradient by up to a quarter, or by 0.04 × 10²¹ V/m² where it is small.", "The remaining notes are on the crystal's structure and ground state.", "The magnetic order is undecided, since the lowest states are too close to rank with confidence."]}, "run_times": {"this_property": ["r²SCAN single point with electric field gradients (8 atoms, 3,528 k-points, spin-polarised): 2.4 min on 16 vCPUs (Intel Xeon).", "r²SCAN single point with electric field gradients on a coarser k-mesh as a check (8 atoms, 1,620 k-points, spin-polarised): 4.9 min on 4 vCPUs (Intel Xeon).", "r²SCAN single point (8 atoms, 720 k-points, spin-polarised): 2.7 min on 4 vCPUs (Intel Xeon).", "Together these used 69 vCPU-minutes."]}}